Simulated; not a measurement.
{"formula": "NiIr", "space_group": "R-3m", "property": "magnetic ground state among collinear orders", "method": {"name": "r²SCAN", "program": "dft", "known_error": "On metals of V to Ni other than oxides and halides in our tests, it told rightly whether a magnet has a net moment or is an antiferromagnet in 82 of 96, made strong magnets' net moments 14% too large on average, and gave moments to 13 of 22 that have no magnetic order. Its competing phases and elements may have used any of our builds. Put on one zero, their energies agreed within 0.13 meV per atom in nine of ten, but about one magnetic run in fifty ended in another state."}, "notes": ["The moments are spins alone, and a site's is that within a sphere whose radius is about 0.4 of its atom's shortest bond.", "The values with spin–orbit coupling rest on a further run, with no atom moved and the spins started along c. All the others leave it out.", "Plain r²SCAN's moments in the antiferromagnetic metals that we tested were about right where the measured ones are large, but 1 to 2 μB too high where those are about 2 μB or less. Plain r²SCAN also gives moments, small or large, to many metals that have no magnetic order."], "caution": "Some of these results are doubtful; see the notes after them.", "values": {"magnetic_order": "antiferromagnetic", "kind_of_order_is_decided_in_this_method": true, "net_moment_μB_per_formula_unit": 0.0, "site_moments_μB": {"Ni": [0.82, -0.82], "Ir": [0.18, -0.18]}, "with_spin_orbit": {"sizes_of_spin_moments_μB": {"Ni": 0.82, "Ir": 0.17}}, "without_it_on_the_same_k_points": {"sizes_of_spin_moments_μB": {"Ni": 0.83, "Ir": 0.18}}, "list_of_orders": [{"order": "the ground state's order (spins opposed in none of the Ni–Ni pairs at 2.46 Å and 1/4 at 6.42 Å)", "energy_meV_per_magnetic_atom": -8.7}, {"order": "parallel spins", "energy_meV_per_magnetic_atom": 0}, {"order": "spins opposed in 1/6 of the Ni–Ni pairs at 2.46 Å and 3/8 at 6.42 Å (0.7 μB on Ni)", "energy_meV_per_magnetic_atom": 24}, {"order": "spins opposed in all of the Ni–Ni pairs at 2.46 Å and all at 6.42 Å (0.5 μB on Ni)", "energy_meV_per_magnetic_atom": 30}]}, "structure": {"cell": {"a": 2.655, "c": 24.994}, "sites": [["Ni", "6c", 0, 0, 0.128], ["Ir", "6c", 0, 0, 0.3784]], "relaxed_in": "r²SCAN", "starting_structure": "a calculated one from the Alexandria database"}, "ground_state": {"method": "r²SCAN", "program": "dft", "energy_above_hull_meV_per_atom": 90}, "notes_on_the_results": {"notes": ["By their coarse meshes of k-points, the list's energies can be several meV off.", "The crystal lies 90 meV per atom above another structure of this formula, one from Alexandria in space group I4_1/amd.", "Spins are parallel out to 5.86 Å, and opposed in all of the Ni–Ni pairs at 6.40 Å and in none at 6.43 Å. The spins form (001) layers 1.9 to 6.4 Å apart, two up and two down.", "This is the lowest state found from 12 collinear starts. The list's distances and energies, per Ni, are from rougher runs with fewer k-points, on the structure relaxed from parallel spins. With the two compared states relaxed and with the full k-points, this state lies 9.0 meV per Ni below parallel spins. The list leaves out further states, from +33 up."]}}